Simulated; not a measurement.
{"formula": "PbFeZr(PO4)3", "space_group": "R3c", "property": "magnetic ground state among collinear orders", "method": {"name": "r²SCAN+U (U = 2.5 eV on Fe)", "program": "dft", "known_error": "On oxides and halides with a U in our tests, it told rightly whether a magnet has a net moment or is an antiferromagnet in 158 of 184, missed measured ordered moments by 0.3 μB on average, and gave an order to 10 of 11 that really have none. Its competing phases and elements may have used any of our builds. Put on one zero, their energies agreed within 0.13 meV per atom in nine of ten, but about one magnetic run in fifty ended in another state."}, "notes": ["The moments are spins alone, and a site's is that within a sphere whose radius is about 0.4 of its atom's shortest bond.", "A label such as O2 counts that element's sites, in the structure's order.", "The values with spin–orbit coupling rest on a further run, with no atom moved and the spins started along c. All the others leave it out.", "In our tests on oxides, the gap in r²SCAN with a U missed measured ones by 0.5 eV on average, and was about as often too wide as too narrow."], "caution": "Some of these results are doubtful; see the notes after them.", "values": {"magnetic_order": "antiferromagnetic", "kind_of_order_is_decided_in_this_method": true, "net_moment_μB_per_formula_unit": 0.0, "site_moments_μB": {"Fe": [4.03, -4.03], "O2": [0.08, -0.08], "O4": [0.04, -0.04]}, "with_spin_orbit": {"sizes_of_spin_moments_μB": {"Fe": 4.03}}, "without_it_on_the_same_k_points": {"sizes_of_spin_moments_μB": {"Fe": 4.03}}, "list_of_orders": [{"order": "the ground state's order (spins opposed in all of the Fe–Fe pairs at 6.35 Å)", "energy_meV_per_magnetic_atom": -18.5}, {"order": "spins opposed in 2/3 of the Fe–Fe pairs at 6.35 Å", "energy_meV_per_magnetic_atom": -12.4}, {"order": "spins opposed in half of the Fe–Fe pairs at 6.35 Å", "energy_meV_per_magnetic_atom": -9.4}, {"order": "spins opposed in 1/3 of the Fe–Fe pairs at 6.35 Å", "energy_meV_per_magnetic_atom": -6.2}, {"order": "parallel spins", "energy_meV_per_magnetic_atom": 0}]}, "structure": {"cell": {"a": 8.69, "c": 23.378}, "sites": [["Pb", "6a", 0, 0, 0.0013], ["Fe", "6a", 0, 0, 0.1418], ["Zr", "6a", 0, 0, 0.3405], ["P", "18b", 0.0119, 0.2934, 0.236], ["O", "18b", 0.0168, 0.1994, 0.8938], ["O", "18b", 0.0464, 0.2127, 0.183], ["O", "18b", 0.1516, 0.4625, 0.9566], ["O", "18b", 0.1779, 0.478, 0.2451]], "relaxed_in": "r²SCAN+U (U = 2.5 eV on Fe)", "starting_structure": "a calculated one from the Materials Project"}, "ground_state": {"method": "r²SCAN+U", "program": "dft", "energy_above_hull_meV_per_atom": 0}, "notes_on_the_results": {"notes": ["By their coarse meshes of k-points, the list's energies can be several meV off.", "Spins are opposed in all of the Fe–Fe pairs at 6.35 Å and in none at 8.69 Å. The spins form alternating (001) layers, 3.9 Å apart. With its spins parallel, the net moment is 5.00 μB per formula unit, which counts the spin outside the spheres too.", "This is the lowest state found from six collinear starts. The list's distances and energies, per Fe, are from rougher runs with fewer k-points, on the structure relaxed from parallel spins. With the full k-points, and relaxed only where that promised a gain, this state lies 18.5 meV per Fe below parallel spins. Relaxing this order promised next to no gain, so its structure is the one to which the parallel start relaxed. The list leaves out the state without moments, which lies at +3412."]}}